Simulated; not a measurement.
{"series": "on α-cristobalite SiO₂(101) with 4.9 single silanols per nm²: SiH₃L binds at O–H and loses L as HL", "what_changes": "the ligand L", "about": "These values are gathered from the members' own records, and the series may have further members that aren't given here. A pair of members is compared in the methods that have both. The methods disagree on it if two put it in opposite orders, each by more than any stated margin, and it's otherwise too close to tell if one is within that margin. Signs are counted likewise. A percentage is null where the mean size is within the margin. Agreement between methods doesn't show that they're right.", "quantities": [{"quantity": "the barrier from the lowest earlier minimum on the surface to the saddle, in eV", "methods_and_checks": ["Plane-wave PAW DFT on slabs in VASP 6.6.1, with no zero-point terms. A learned potential proposed the structures, r²SCAN+rVV10 converged them, and any other method is a single point on those. This sort of step missed our check against measurements. Against 4 measured apparent activation energies, of silanes with silica's OH and of water with Al–CH₃, with zero-point terms added, r²SCAN+rVV10 was off by 0.27 eV on average (31% of their mean size), and too low in 2. On the same structures the error was 0.26 eV (30%) in HSE06-D3(BJ), 0.28 eV (33%) in rev-vdW-DF2, 0.48 eV (56%) in RPBE. Of 5 differences over 0.3 eV between those cases, r²SCAN+rVV10 had the right sign in 3, and was off by 0.45 eV (55%) on average. One reference was measured in supercritical CO₂, and one is our slope through two measured rates. No barrier of a metal precursor, or on a nitride, was checked. As a rough test of energies, one molecule's ligand exchanges in r²SCAN+rVV10 released this share of a whole cycle's measured heat, which includes the film's condensation: 72% for Al₂O₃. These checks, and any counts of repeated searches, are from calculations in our DFT code, another code. On our DFT code's structures for 81 cases, VASP's barriers and energies differed from that code's by a mean 0.016 eV in r²SCAN+rVV10 (1.4% of their mean size), by 0.009 eV or less in HSE06-D3(BJ) and RPBE (under 1%), and by 0.031 eV in rev-vdW-DF2 (3%). In the 38 quickest of 64 cases that were repeated whole, r²SCAN+rVV10's values differed by a median 0.013 eV (1%). But three of those searches ended with another path or site, and had values up to fourfold, or 1.5 eV, apart. RPBE has no dispersion term, so can put a state that dispersion binds, as it does a large adsorbed molecule, far too high. The methods' agreement is therefore also counted without it. A value “on a cluster” is a hybrid's on the slab, corrected to the named method on a cluster that is cut from it, and so isn't independent of that hybrid's."], "members": [{"member": "Cl", "r²SCAN+rVV10": 0.77, "CCSD(T) on a cluster": 0.87, "HSE06-D3(BJ)": 0.82, "rev-vdW-DF2": 0.79, "RPBE": 0.99, "ωB97M-V on a cluster": 0.8}, {"member": "NEt₂", "r²SCAN+rVV10": 0.27, "CCSD(T) on a cluster": 0.29, "HSE06-D3(BJ)": 0.31, "rev-vdW-DF2": 0.24, "RPBE": 0.45, "ωB97M-V on a cluster": 0.26}, {"member": "NMe₂", "r²SCAN+rVV10": 0.31, "CCSD(T) on a cluster": 0.33, "HSE06-D3(BJ)": 0.36, "rev-vdW-DF2": 0.27, "RPBE": 0.54, "ωB97M-V on a cluster": 0.3}, {"member": "NsBu₂", "note": "Its own record lists a doubt.", "r²SCAN+rVV10": 0.35, "HSE06-D3(BJ)": 0.36, "rev-vdW-DF2": 0.29, "RPBE": 0.41, "ωB97M-V on a cluster": 0.33}], "agreement": {"margin": 0.03, "all methods but CCSD(T) on a cluster and RPBE and ωB97M-V on a cluster": {"on_each_member's_sign": {"agree": 4, "disagree": 0}, "on_each_pair's_order": {"agree": 4, "disagree": 0, "too_close_to_tell": 2}}, "all methods": {"on_each_member's_sign": {"agree": 4, "disagree": 0}, "on_each_pair's_order": {"agree": 3, "disagree": 2, "too_close_to_tell": 1}}, "HSE06-D3(BJ) against r²SCAN+rVV10": {"on_each_member's_sign": {"agree": 4, "disagree": 0}, "on_each_pair's_order": {"agree": 5, "disagree": 0, "too_close_to_tell": 1}, "mean_difference": 0.0375, "mean_absolute_difference_as_percent_of_the_mean_size": 8.8, "mean_absolute_difference_in_changes_between_members_as_percent_of_their_mean_size": 8.4}, "rev-vdW-DF2 against r²SCAN+rVV10": {"on_each_member's_sign": {"agree": 4, "disagree": 0}, "on_each_pair's_order": {"agree": 4, "disagree": 0, "too_close_to_tell": 2}, "mean_difference": -0.0275, "mean_absolute_difference_as_percent_of_the_mean_size": 8.8, "mean_absolute_difference_in_changes_between_members_as_percent_of_their_mean_size": 16.2}, "RPBE against r²SCAN+rVV10": {"on_each_member's_sign": {"agree": 4, "disagree": 0}, "on_each_pair's_order": {"agree": 4, "disagree": 2}, "mean_difference": 0.172, "mean_absolute_difference_as_percent_of_the_mean_size": 40.6, "mean_absolute_difference_in_changes_between_members_as_percent_of_their_mean_size": 35.7}, "ωB97M-V on a cluster against r²SCAN+rVV10": {"on_each_member's_sign": {"agree": 4, "disagree": 0}, "on_each_pair's_order": {"agree": 5, "disagree": 0, "too_close_to_tell": 1}, "mean_difference": -0.0025, "mean_absolute_difference_as_percent_of_the_mean_size": 4.1, "mean_absolute_difference_in_changes_between_members_as_percent_of_their_mean_size": 9.7}, "CCSD(T) on a cluster against r²SCAN+rVV10": {"on_each_member's_sign": {"agree": 3, "disagree": 0}, "on_each_pair's_order": {"agree": 3, "disagree": 0}, "mean_difference": 0.0467, "mean_absolute_difference_as_percent_of_the_mean_size": 10.4, "mean_absolute_difference_in_changes_between_members_as_percent_of_their_mean_size": 16.0}}}, {"quantity": "the largest rise on the whole way from the reactants to the products, any desorption included, in eV", "methods_and_checks": ["Plane-wave PAW DFT on slabs in VASP 6.6.1, with no zero-point terms. A learned potential proposed the structures, r²SCAN+rVV10 converged them, and any other method is a single point on those. This sort of step missed our check against measurements. Against 4 measured apparent activation energies, of silanes with silica's OH and of water with Al–CH₃, with zero-point terms added, r²SCAN+rVV10 was off by 0.27 eV on average (31% of their mean size), and too low in 2. On the same structures the error was 0.26 eV (30%) in HSE06-D3(BJ), 0.28 eV (33%) in rev-vdW-DF2, 0.48 eV (56%) in RPBE. Of 5 differences over 0.3 eV between those cases, r²SCAN+rVV10 had the right sign in 3, and was off by 0.45 eV (55%) on average. One reference was measured in supercritical CO₂, and one is our slope through two measured rates. No barrier of a metal precursor, or on a nitride, was checked. As a rough test of energies, one molecule's ligand exchanges in r²SCAN+rVV10 released this share of a whole cycle's measured heat, which includes the film's condensation: 72% for Al₂O₃. These checks, and any counts of repeated searches, are from calculations in our DFT code, another code. On our DFT code's structures for 81 cases, VASP's barriers and energies differed from that code's by a mean 0.016 eV in r²SCAN+rVV10 (1.4% of their mean size), by 0.009 eV or less in HSE06-D3(BJ) and RPBE (under 1%), and by 0.031 eV in rev-vdW-DF2 (3%). In the 38 quickest of 64 cases that were repeated whole, r²SCAN+rVV10's values differed by a median 0.013 eV (1%). But three of those searches ended with another path or site, and had values up to fourfold, or 1.5 eV, apart. RPBE has no dispersion term, so can put a state that dispersion binds, as it does a large adsorbed molecule, far too high. The methods' agreement is therefore also counted without it. A value “on a cluster” is a hybrid's on the slab, corrected to the named method on a cluster that is cut from it, and so isn't independent of that hybrid's."], "members": [{"member": "Cl", "r²SCAN+rVV10": 0.77, "CCSD(T) on a cluster": 0.87, "HSE06-D3(BJ)": 0.82, "rev-vdW-DF2": 0.79, "RPBE": 1.06, "ωB97M-V on a cluster": 0.8}, {"member": "NEt₂", "r²SCAN+rVV10": 0.74, "CCSD(T) on a cluster": 0.69, "HSE06-D3(BJ)": 0.72, "rev-vdW-DF2": 0.7, "RPBE": 0.46, "ωB97M-V on a cluster": 0.72}, {"member": "NMe₂", "r²SCAN+rVV10": 0.78, "CCSD(T) on a cluster": 0.72, "HSE06-D3(BJ)": 0.75, "rev-vdW-DF2": 0.7, "RPBE": 0.54, "ωB97M-V on a cluster": 0.74}, {"member": "NsBu₂", "note": "Its own record lists a doubt.", "r²SCAN+rVV10": 0.35, "HSE06-D3(BJ)": 0.36, "rev-vdW-DF2": 0.29, "RPBE": 0.64, "ωB97M-V on a cluster": 0.33}], "agreement": {"margin": 0.03, "all methods but CCSD(T) on a cluster and RPBE and ωB97M-V on a cluster": {"on_each_member's_sign": {"agree": 4, "disagree": 0}, "on_each_pair's_order": {"agree": 3, "disagree": 0, "too_close_to_tell": 3}}, "all methods": {"on_each_member's_sign": {"agree": 4, "disagree": 0}, "on_each_pair's_order": {"agree": 1, "disagree": 2, "too_close_to_tell": 3}}, "HSE06-D3(BJ) against r²SCAN+rVV10": {"on_each_member's_sign": {"agree": 4, "disagree": 0}, "on_each_pair's_order": {"agree": 3, "disagree": 0, "too_close_to_tell": 3}, "mean_difference": 0.0025, "mean_absolute_difference_as_percent_of_the_mean_size": 4.2, "mean_absolute_difference_in_changes_between_members_as_percent_of_their_mean_size": 20.5}, "rev-vdW-DF2 against r²SCAN+rVV10": {"on_each_member's_sign": {"agree": 4, "disagree": 0}, "on_each_pair's_order": {"agree": 3, "disagree": 0, "too_close_to_tell": 3}, "mean_difference": -0.04, "mean_absolute_difference_as_percent_of_the_mean_size": 7.6, "mean_absolute_difference_in_changes_between_members_as_percent_of_their_mean_size": 24.2}, "RPBE against r²SCAN+rVV10": {"on_each_member's_sign": {"agree": 4, "disagree": 0}, "on_each_pair's_order": {"agree": 2, "disagree": 2, "too_close_to_tell": 2}, "mean_difference": 0.015, "mean_absolute_difference_as_percent_of_the_mean_size": 41.7, "mean_absolute_difference_in_changes_between_members_as_percent_of_their_mean_size": 169.7}, "ωB97M-V on a cluster against r²SCAN+rVV10": {"on_each_member's_sign": {"agree": 4, "disagree": 0}, "on_each_pair's_order": {"agree": 3, "disagree": 0, "too_close_to_tell": 3}, "mean_difference": -0.0125, "mean_absolute_difference_as_percent_of_the_mean_size": 4.2, "mean_absolute_difference_in_changes_between_members_as_percent_of_their_mean_size": 15.9}, "CCSD(T) on a cluster against r²SCAN+rVV10": {"on_each_member's_sign": {"agree": 3, "disagree": 0}, "on_each_pair's_order": {"agree": 0, "disagree": 0, "too_close_to_tell": 3}, "mean_difference": -0.00333, "mean_absolute_difference_as_percent_of_the_mean_size": 9.2, "mean_absolute_difference_in_changes_between_members_as_percent_of_their_mean_size": null}}}, {"quantity": "the saddle's energy from the gas, in eV", "methods_and_checks": ["Plane-wave PAW DFT on slabs in VASP 6.6.1, with no zero-point terms. A learned potential proposed the structures, r²SCAN+rVV10 converged them, and any other method is a single point on those. This sort of step missed our check against measurements. Against 4 measured apparent activation energies, of silanes with silica's OH and of water with Al–CH₃, with zero-point terms added, r²SCAN+rVV10 was off by 0.27 eV on average (31% of their mean size), and too low in 2. On the same structures the error was 0.26 eV (30%) in HSE06-D3(BJ), 0.28 eV (33%) in rev-vdW-DF2, 0.48 eV (56%) in RPBE. Of 5 differences over 0.3 eV between those cases, r²SCAN+rVV10 had the right sign in 3, and was off by 0.45 eV (55%) on average. One reference was measured in supercritical CO₂, and one is our slope through two measured rates. No barrier of a metal precursor, or on a nitride, was checked. As a rough test of energies, one molecule's ligand exchanges in r²SCAN+rVV10 released this share of a whole cycle's measured heat, which includes the film's condensation: 72% for Al₂O₃. These checks, and any counts of repeated searches, are from calculations in our DFT code, another code. On our DFT code's structures for 81 cases, VASP's barriers and energies differed from that code's by a mean 0.016 eV in r²SCAN+rVV10 (1.4% of their mean size), by 0.009 eV or less in HSE06-D3(BJ) and RPBE (under 1%), and by 0.031 eV in rev-vdW-DF2 (3%). In the 38 quickest of 64 cases that were repeated whole, r²SCAN+rVV10's values differed by a median 0.013 eV (1%). But three of those searches ended with another path or site, and had values up to fourfold, or 1.5 eV, apart. RPBE has no dispersion term, so can put a state that dispersion binds, as it does a large adsorbed molecule, far too high. The methods' agreement is therefore also counted without it. A value “on a cluster” is a hybrid's on the slab, corrected to the named method on a cluster that is cut from it, and so isn't independent of that hybrid's."], "members": [{"member": "Cl", "r²SCAN+rVV10": 0.39, "CCSD(T) on a cluster": 0.46, "HSE06-D3(BJ)": 0.37, "rev-vdW-DF2": 0.43, "RPBE": 1.06, "ωB97M-V on a cluster": 0.38}, {"member": "NEt₂", "r²SCAN+rVV10": -0.56, "CCSD(T) on a cluster": -0.52, "HSE06-D3(BJ)": -0.53, "rev-vdW-DF2": -0.57, "RPBE": 0.46, "ωB97M-V on a cluster": -0.55}, {"member": "NMe₂", "r²SCAN+rVV10": -0.42, "CCSD(T) on a cluster": -0.4, "HSE06-D3(BJ)": -0.39, "rev-vdW-DF2": -0.45, "RPBE": 0.39, "ωB97M-V on a cluster": -0.41}, {"member": "NsBu₂", "note": "Its own record lists a doubt.", "r²SCAN+rVV10": -0.53, "HSE06-D3(BJ)": -0.55, "rev-vdW-DF2": -0.54, "RPBE": 0.64, "ωB97M-V on a cluster": -0.55}], "agreement": {"margin": 0.03, "all methods but CCSD(T) on a cluster and RPBE and ωB97M-V on a cluster": {"on_each_member's_sign": {"agree": 4, "disagree": 0}, "on_each_pair's_order": {"agree": 5, "disagree": 0, "too_close_to_tell": 1}}, "all methods": {"on_each_member's_sign": {"agree": 1, "disagree": 3}, "on_each_pair's_order": {"agree": 3, "disagree": 2, "too_close_to_tell": 1}}, "HSE06-D3(BJ) against r²SCAN+rVV10": {"on_each_member's_sign": {"agree": 4, "disagree": 0}, "on_each_pair's_order": {"agree": 5, "disagree": 0, "too_close_to_tell": 1}, "mean_difference": 0.005, "mean_absolute_difference_as_percent_of_the_mean_size": 5.3, "mean_absolute_difference_in_changes_between_members_as_percent_of_their_mean_size": 6.8}, "rev-vdW-DF2 against r²SCAN+rVV10": {"on_each_member's_sign": {"agree": 4, "disagree": 0}, "on_each_pair's_order": {"agree": 5, "disagree": 0, "too_close_to_tell": 1}, "mean_difference": -0.0025, "mean_absolute_difference_as_percent_of_the_mean_size": 4.7, "mean_absolute_difference_in_changes_between_members_as_percent_of_their_mean_size": 7.1}, "RPBE against r²SCAN+rVV10": {"on_each_member's_sign": {"agree": 1, "disagree": 3}, "on_each_pair's_order": {"agree": 3, "disagree": 2, "too_close_to_tell": 1}, "mean_difference": 0.917, "mean_absolute_difference_as_percent_of_the_mean_size": 193.2, "mean_absolute_difference_in_changes_between_members_as_percent_of_their_mean_size": 57.8}, "ωB97M-V on a cluster against r²SCAN+rVV10": {"on_each_member's_sign": {"agree": 4, "disagree": 0}, "on_each_pair's_order": {"agree": 5, "disagree": 0, "too_close_to_tell": 1}, "mean_difference": -0.0025, "mean_absolute_difference_as_percent_of_the_mean_size": 2.6, "mean_absolute_difference_in_changes_between_members_as_percent_of_their_mean_size": 3.7}, "CCSD(T) on a cluster against r²SCAN+rVV10": {"on_each_member's_sign": {"agree": 3, "disagree": 0}, "on_each_pair's_order": {"agree": 3, "disagree": 0}, "mean_difference": 0.0433, "mean_absolute_difference_as_percent_of_the_mean_size": 9.5, "mean_absolute_difference_in_changes_between_members_as_percent_of_their_mean_size": 5.3}}}, {"quantity": "the adsorption energy, in eV", "methods_and_checks": ["Plane-wave PAW DFT on slabs in VASP 6.6.1, with no zero-point terms. A learned potential proposed the structures, r²SCAN+rVV10 converged them, and any other method is a single point on those. This sort of step missed our check against measurements. Against 4 measured apparent activation energies, of silanes with silica's OH and of water with Al–CH₃, with zero-point terms added, r²SCAN+rVV10 was off by 0.27 eV on average (31% of their mean size), and too low in 2. On the same structures the error was 0.26 eV (30%) in HSE06-D3(BJ), 0.28 eV (33%) in rev-vdW-DF2, 0.48 eV (56%) in RPBE. Of 5 differences over 0.3 eV between those cases, r²SCAN+rVV10 had the right sign in 3, and was off by 0.45 eV (55%) on average. One reference was measured in supercritical CO₂, and one is our slope through two measured rates. No barrier of a metal precursor, or on a nitride, was checked. As a rough test of energies, one molecule's ligand exchanges in r²SCAN+rVV10 released this share of a whole cycle's measured heat, which includes the film's condensation: 72% for Al₂O₃. These checks, and any counts of repeated searches, are from calculations in our DFT code, another code. On our DFT code's structures for 81 cases, VASP's barriers and energies differed from that code's by a mean 0.016 eV in r²SCAN+rVV10 (1.4% of their mean size), by 0.009 eV or less in HSE06-D3(BJ) and RPBE (under 1%), and by 0.031 eV in rev-vdW-DF2 (3%). In the 38 quickest of 64 cases that were repeated whole, r²SCAN+rVV10's values differed by a median 0.013 eV (1%). But three of those searches ended with another path or site, and had values up to fourfold, or 1.5 eV, apart. RPBE has no dispersion term, so can put a state that dispersion binds, as it does a large adsorbed molecule, far too high. The methods' agreement is therefore also counted without it. A value “on a cluster” is a hybrid's on the slab, corrected to the named method on a cluster that is cut from it, and so isn't independent of that hybrid's."], "members": [{"member": "Cl", "r²SCAN+rVV10": -0.38, "CCSD(T) on a cluster": -0.41, "HSE06-D3(BJ)": -0.45, "rev-vdW-DF2": -0.36, "RPBE": 0.07, "ωB97M-V on a cluster": -0.42}, {"member": "NEt₂", "r²SCAN+rVV10": -0.83, "CCSD(T) on a cluster": -0.81, "HSE06-D3(BJ)": -0.84, "rev-vdW-DF2": -0.81, "RPBE": 0.01, "ωB97M-V on a cluster": -0.81}, {"member": "NMe₂", "r²SCAN+rVV10": -0.73, "CCSD(T) on a cluster": -0.73, "HSE06-D3(BJ)": -0.76, "rev-vdW-DF2": -0.73, "RPBE": -0.15, "ωB97M-V on a cluster": -0.71}, {"member": "NsBu₂", "note": "Its own record lists a doubt.", "r²SCAN+rVV10": -0.87, "HSE06-D3(BJ)": -0.9, "rev-vdW-DF2": -0.83, "RPBE": 0.23, "ωB97M-V on a cluster": -0.88}], "agreement": {"margin": 0.03, "all methods but CCSD(T) on a cluster and RPBE and ωB97M-V on a cluster": {"on_each_member's_sign": {"agree": 4, "disagree": 0}, "on_each_pair's_order": {"agree": 5, "disagree": 0, "too_close_to_tell": 1}}, "all methods": {"on_each_member's_sign": {"agree": 1, "disagree": 2, "too_close_to_tell": 1}, "on_each_pair's_order": {"agree": 2, "disagree": 4}}, "HSE06-D3(BJ) against r²SCAN+rVV10": {"on_each_member's_sign": {"agree": 4, "disagree": 0}, "on_each_pair's_order": {"agree": 6, "disagree": 0}, "mean_difference": -0.035, "mean_absolute_difference_as_percent_of_the_mean_size": 5.0, "mean_absolute_difference_in_changes_between_members_as_percent_of_their_mean_size": 11.5}, "rev-vdW-DF2 against r²SCAN+rVV10": {"on_each_member's_sign": {"agree": 4, "disagree": 0}, "on_each_pair's_order": {"agree": 5, "disagree": 0, "too_close_to_tell": 1}, "mean_difference": 0.02, "mean_absolute_difference_as_percent_of_the_mean_size": 2.8, "mean_absolute_difference_in_changes_between_members_as_percent_of_their_mean_size": 7.6}, "RPBE against r²SCAN+rVV10": {"on_each_member's_sign": {"agree": 1, "disagree": 2, "too_close_to_tell": 1}, "on_each_pair's_order": {"agree": 2, "disagree": 4}, "mean_difference": 0.743, "mean_absolute_difference_as_percent_of_the_mean_size": 105.7, "mean_absolute_difference_in_changes_between_members_as_percent_of_their_mean_size": 140.8}, "ωB97M-V on a cluster against r²SCAN+rVV10": {"on_each_member's_sign": {"agree": 4, "disagree": 0}, "on_each_pair's_order": {"agree": 6, "disagree": 0}, "mean_difference": -0.0025, "mean_absolute_difference_as_percent_of_the_mean_size": 3.2, "mean_absolute_difference_in_changes_between_members_as_percent_of_their_mean_size": 13.4}, "CCSD(T) on a cluster against r²SCAN+rVV10": {"on_each_member's_sign": {"agree": 3, "disagree": 0}, "on_each_pair's_order": {"agree": 3, "disagree": 0}, "mean_difference": -0.00333, "mean_absolute_difference_as_percent_of_the_mean_size": 2.6, "mean_absolute_difference_in_changes_between_members_as_percent_of_their_mean_size": 11.1}}}, {"quantity": "the reaction energy, in eV", "methods_and_checks": ["Plane-wave PAW DFT on slabs in VASP 6.6.1, with no zero-point terms. A learned potential proposed the structures, r²SCAN+rVV10 converged them, and any other method is a single point on those. This sort of step missed our check against measurements. Against 4 measured apparent activation energies, of silanes with silica's OH and of water with Al–CH₃, with zero-point terms added, r²SCAN+rVV10 was off by 0.27 eV on average (31% of their mean size), and too low in 2. On the same structures the error was 0.26 eV (30%) in HSE06-D3(BJ), 0.28 eV (33%) in rev-vdW-DF2, 0.48 eV (56%) in RPBE. Of 5 differences over 0.3 eV between those cases, r²SCAN+rVV10 had the right sign in 3, and was off by 0.45 eV (55%) on average. One reference was measured in supercritical CO₂, and one is our slope through two measured rates. No barrier of a metal precursor, or on a nitride, was checked. As a rough test of energies, one molecule's ligand exchanges in r²SCAN+rVV10 released this share of a whole cycle's measured heat, which includes the film's condensation: 72% for Al₂O₃. These checks, and any counts of repeated searches, are from calculations in our DFT code, another code. On our DFT code's structures for 81 cases, VASP's barriers and energies differed from that code's by a mean 0.016 eV in r²SCAN+rVV10 (1.4% of their mean size), by 0.009 eV or less in HSE06-D3(BJ) and RPBE (under 1%), and by 0.031 eV in rev-vdW-DF2 (3%). In the 38 quickest of 64 cases that were repeated whole, r²SCAN+rVV10's values differed by a median 0.013 eV (1%). But three of those searches ended with another path or site, and had values up to fourfold, or 1.5 eV, apart. RPBE has no dispersion term, so can put a state that dispersion binds, as it does a large adsorbed molecule, far too high. The methods' agreement is therefore also counted without it. A value “on a cluster” is a hybrid's on the slab, corrected to the named method on a cluster that is cut from it, and so isn't independent of that hybrid's."], "members": [{"member": "Cl", "r²SCAN+rVV10": -0.14, "HSE06-D3(BJ)": -0.18, "rev-vdW-DF2": -0.12, "RPBE": 0.09}, {"member": "NEt₂", "r²SCAN+rVV10": -0.72, "HSE06-D3(BJ)": -0.76, "rev-vdW-DF2": -0.66, "RPBE": -0.64}, {"member": "NMe₂", "note": "In RPBE another of its products lies lower.", "r²SCAN+rVV10": -0.65, "HSE06-D3(BJ)": -0.7, "rev-vdW-DF2": -0.59, "RPBE": -0.52}, {"member": "NsBu₂", "note": "Its own record lists a doubt.", "r²SCAN+rVV10": -0.75, "HSE06-D3(BJ)": -0.78, "rev-vdW-DF2": -0.69, "RPBE": -0.77}], "agreement": {"margin": 0.03, "all methods but RPBE": {"on_each_member's_sign": {"agree": 4, "disagree": 0}, "on_each_pair's_order": {"agree": 5, "disagree": 0, "too_close_to_tell": 1}}, "all methods": {"on_each_member's_sign": {"agree": 3, "disagree": 1}, "on_each_pair's_order": {"agree": 5, "disagree": 0, "too_close_to_tell": 1}}, "HSE06-D3(BJ) against r²SCAN+rVV10": {"on_each_member's_sign": {"agree": 4, "disagree": 0}, "on_each_pair's_order": {"agree": 5, "disagree": 0, "too_close_to_tell": 1}, "mean_difference": -0.04, "mean_absolute_difference_as_percent_of_the_mean_size": 7.1, "mean_absolute_difference_in_changes_between_members_as_percent_of_their_mean_size": 3.2}, "rev-vdW-DF2 against r²SCAN+rVV10": {"on_each_member's_sign": {"agree": 4, "disagree": 0}, "on_each_pair's_order": {"agree": 5, "disagree": 0, "too_close_to_tell": 1}, "mean_difference": 0.05, "mean_absolute_difference_as_percent_of_the_mean_size": 8.8, "mean_absolute_difference_in_changes_between_members_as_percent_of_their_mean_size": 6.3}, "RPBE against r²SCAN+rVV10": {"on_each_member's_sign": {"agree": 3, "disagree": 1}, "on_each_pair's_order": {"agree": 5, "disagree": 0, "too_close_to_tell": 1}, "mean_difference": 0.105, "mean_absolute_difference_as_percent_of_the_mean_size": 20.4, "mean_absolute_difference_in_changes_between_members_as_percent_of_their_mean_size": 42.1}}}]}